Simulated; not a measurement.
{"formula": "MgAl2Te2Se2", "space_group": "C2", "property": "large polarons", "method": {"name": "r²SCAN+rVV10, by Fröhlich's model and Feynman's solution of it, from the band masses, the Born charges and the vibrations at Γ, with the response to a field in r²SCAN", "program": "dft", "known_error": "In our tests on six simple semiconductors and halides, the electrons' coupling lay within 20% of the value that follows from measurements in five (listed by Devreese, arXiv:cond-mat/0004497) and was half of it in CuCl (whose measured phonon we took from memory), and holes, edges of d or f bands and compounds of Pb, Bi or Po weren't tested."}, "notes": ["Spin–orbit coupling is left out. Where an edge is made of the levels of Te or Se, other than s levels, it can change that carrier's mass severalfold, and the other values change with the mass.", "Masses are in electron masses, at the polar phonons' energy from each band edge, and α is the Fröhlich coupling. The model leaves out short-range forces, which can trap a carrier whatever its α.", "Here k is in the reciprocal vectors of the cell that is given.", "The remaining notes are on the crystal's structure and ground state.", "The gap in r²SCAN+rVV10 is typically 20 to 30% too narrow, by our tests.", "With spin–orbit coupling a gap in r²SCAN+rVV10 is usually too narrow, so it needn't be nearer the real one than the gap without."], "values": {"electron_frohlich_coupling": 0.593, "electron_polaron_binding_meV": 23, "electron_polaron_mass_m_e": 0.38, "hole_frohlich_coupling": null, "hole_polaron_binding_meV": null, "hole_polaron_mass_m_e": null, "mean_longitudinal_polar_phonon_meV": 38}, "structure": {"cell": {"a": 8.35, "b": 11.125, "c": 5.927, "beta": 133.2}, "sites": [["Mg", "2a", 0, 0, 0], ["Al", "2a", 0, 0.4936, 0], ["Al", "2b", 0, 0.7287, 0.5], ["Te", "4c", 0.2256, 0.3515, 0.4817], ["Se", "4c", 0.2258, 0.6212, 0.984]], "relaxed_in": "r²SCAN+rVV10", "starting_structure": "a calculated one from the Open Quantum Materials Database"}, "ground_state": {"method": "r²SCAN+rVV10", "program": "dft", "energy_above_hull_meV_per_atom": 14, "magnetic_order": "none"}, "notes_on_the_results": {"notes": ["ε∞ is 5.69 and ε₀ is 8.10, and 1/ε∞ − 1/ε₀, as a mean over directions, is 0.0521. The longitudinal polar modes that screen most lie between 30 and 47 meV.", "Electrons, at Γ: the conductivity mass is 0.34, and α uses ⟨√m⟩² = 0.35. Summed over the polar modes, α is 0.59, and with a mean phonon of 38 meV the length √(ħ/2mω) is 17.0 Å. The polaron is bound by 22.7 meV, and its mass is 0.38.", "Holes, at the zone-boundary point k = (0, 0, 0.5): the conductivity mass is 0.87, and α uses ⟨√m⟩² = 1.7. Summed over the polar modes, α is 1.32, and with a mean phonon of 38 meV the length √(ħ/2mω) is 7.8 Å. The polaron is bound by 50.7 meV, and its mass is 1.3. With the band's anisotropy, the coupling is taken to add to the polaron's mass as α = 2.08 would in a round band. By direction and band, the masses run from about 0.34 to 9.3 or more, so one mass stands for them only roughly. None of these numbers for the holes counts as a value, since in r²SCAN+rVV10 another valley at Γ, or a flat stretch of the band, lies within 0.05 eV of their edge, and the model leaves that out."]}, "run_times": {"this_property": ["r²SCAN+rVV10 finite-difference Γ-point phonons with their ground state (7 atoms, 75 k-points): 55 s on 16 vCPUs (AMD EPYC).", "r²SCAN DFPT permittivity and Born charges with their ground state (7 atoms, 75 k-points, further k-points of its own for the field's response): 32 s on 16 vCPUs (AMD EPYC).", "r²SCAN+rVV10 single point with band energies, 2 runs (7 atoms, 48 k-points, bands at 105 k-points): 11 to 13 s each on 16 vCPUs (AMD EPYC).", "r²SCAN+rVV10 single point with band energies, 2 runs (7 atoms, 48 k-points): 8 s (bands at 11 k-points) and 14 s (bands at 20 k-points) on 4 vCPUs (AMD EPYC).", "Together these used 31 vCPU-minutes."]}}